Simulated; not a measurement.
{"compound": "Hf(C11H19O4)2(OtBu)2", "formula": "C30H56HfO10", "g_per_mol": 755.3, "ligands_with_charges_guessed_from_their_bond_lengths": {"C11H19O4": "CC(C)(C)OC(=O)C=C([O-])OC(C)(C)C, bound by 2 O in the start", "OtBu": "CC(C)(C)[O-], bound by 1 O in the start"}, "crystal": "This packing is hypothetical. The start is the measured structure of Zr(C11H19O4)2(OtBu)2 (at 105 K, Pothiraja et al., 2009, doi:10.1039/b810528f; COD 7000239), with its Zr replaced by Hf. A real crystal of the compound, if there is one, may pack or join in another way, which would probably make it less volatile. Some of its sites were disordered, and only one of each was kept. As it's used here, it's in P-1 and is made of molecules, with 4 C30H56HfO10 in a primitive cell.", "method": "Plane-wave PAW DFT in VASP 6.6.1, at 520 eV, without spin–orbit coupling. rev-vdW-DF2 relaxed the crystal, with its cell and in its starting symmetry unless a mode at Γ proved clearly unstable, and the free molecule. r²SCAN-D4, r²SCAN+rVV10 and, in all but the dearest crystals, PBE0-D4 are single points on those structures. The compound is taken to stay this crystal and to evaporate whole: melting, other crystal forms, the loss of a ligand and decomposition weren't calculated, so a value doesn't show that it can be sublimed. Each molecule is in a cube that keeps it over 9 Å from its images, with a dipole correction. The crystal's k-mesh is 2×1×1 for its energies, in a primitive cell of 13.7×15.9×16.8 Å, and repeats over at least 10.5 Å for its relaxation. PBE0's exact exchange is cut off at 7 Å in both phases. No larger or smaller molecule was tried in the vapour. Its vibrations weren't calculated, so it has no vapour pressure, and the crystal's stability is untested.", "known_errors": ["In a check against measurements, rev-vdW-DF2 met our marks for enthalpies and temperatures, but missed our mark for changes between like compounds. They're mostly halides, carbonyls, cyclopentadienyls and β-diketonates, with no amide or alkoxide. Some vibrations, single points and gases' shapes were redone after its first scores.", "On 69 measured crystals the enthalpy's mean error was 13% in rev-vdW-DF2, 13% in r²SCAN-D4, 19% in r²SCAN+rVV10 and 11% in PBE0-D4, with biases of +8%, +3%, +17% and +3%. Part of that is the measurements', as two of one compound differ by 13% on average, in the 39 that have several. In rev-vdW-DF2 the change between 92 like pairs was off by 14 kJ/mol (81% of its mean size), with the right sign in 40 of the 53 changes of 10 kJ/mol or more.", "On 29, the kelvins at which a measured pressure is reached were off by 8%, 12%, 8% and 12%, in that order of methods, and the pressures by a mean 1.0, 1.6, 1.0 and 1.7 powers of ten. For the 16 metal-organics, hypothetical packings included, log10 of the calculated pressure over the measured one averaged +1.2, +1.9, +0.1 and +2.4, and 9 M(acac)3's entropies of sublimation were 12 to 20% too high, which r²SCAN+rVV10's high enthalpies offset.", "Hypothetical packings were off by 24% in 25 enthalpies and 15% in 6 temperatures, in rev-vdW-DF2. The worst temperature, ZrBr4's, was off by -44%.", "A second DFT program, our DFT code, repeated 44 early crystals' static energies on the same structures. It differed by a mean 1.5% in r²SCAN+rVV10, but was always lower in rev-vdW-DF2: by 4 to 7% for compounds with carbon, and by up to 18% for halides.", "In small crystals, 680 eV (six tested) or finer grids (five) moved the static energies by 0.6% at most. Another 3 Å on the least vacuum and the mesh's least repeat (eleven) moved them by up to 0.3%, or 2% in SbI3. A larger cell for the vibrations moved six crystals' entropies by up to 1.6%, and their lowest optical modes by up to 7%, but in 39 whose first cell had forces of over 0.04 eV/Å it moved the entropy by up to 6%, and in 17 of those a low mode by 10 to 58%. ", "For a random 30 early molecules of over 35 atoms, a longer search of the gas's shapes, from another seed, gained at most 0.6 kJ/mol (0.3% of the static energy). "], "spin": {"net_unpaired_electrons": "0", "about": "No other spin of the crystal's own molecule was calculated."}, "sublimation": [{"change": "Hf(C11H19O4)2(OtBu)2, crystal → Hf(C11H19O4)2(OtBu)2, gas", "static_energy_kJ_per_mol": {"rev-vdW-DF2": 158.5, "r²SCAN-D4": 136.5, "r²SCAN+rVV10": 163.4, "PBE0-D4": 131.3, "range": "32.1 kJ/mol, 22% of their mean size"}, "enthalpy_at_298_K_kJ_per_mol_guessed_as_2RT_less": {"rev-vdW-DF2": 153.6, "r²SCAN-D4": 131.5, "r²SCAN+rVV10": 158.5, "PBE0-D4": 126.4, "range": "32.1 kJ/mol, 23% of their mean size"}}], "parts_of_the_first_static_energy_kJ_per_mol": {"parting_the_rigid_molecules_in_rev-vdW-DF2": 166.5, "their_relaxing_in_the_gas_in_rev-vdW-DF2": -8.0, "the_D4_term_of_r²SCAN-D4": 100.2, "the_D4_term_of_PBE0-D4": 155.0}, "in_rev-vdW-DF2": {"mean_bonds_Å": {"relaxed_crystal": {"Hf–O": 2.076}, "gas": {"Hf–O": 2.072}}, "crystal": {"density_g_per_cm3": 1.377, "short_contacts_between_molecules_Å": {"C···H": 2.7, "H···H": 2.16, "O···H": 2.46}, "space_group": "P-1", "hall_symbol": "-P 1", "cell_Å_and_degrees": [13.74, 15.913, 16.819, 84.677, 88.564, 84.495], "fractional_sites": "Hf 0.7715 0.2214 0.4917; Hf 0.7758 0.7432 0.9781; O 0.8293 0.1794 0.7471; O 0.7626 0.4492 0.6240; O 0.4554 0.2641 0.5420; O 0.5960 0.3708 0.3078; O 0.8062 0.1834 0.6127; O 0.7692 0.3448 0.5394; O 0.6209 0.2341 0.5352; O 0.7049 0.2923 0.3916; O 0.9021 0.2331 0.4504; O 0.7542 0.1080 0.4650; O 0.5943 0.8948 0.8003; O 0.6792 0.0027 0.0324; O 0.8218 0.6370 0.2223; O 0.5112 0.6840 0.1198; O 0.6986 0.8062 0.8794; O 0.7459 0.8687 0.0174; O 0.8161 0.7025 0.0961; O 0.6301 0.7318 0.0345; O 0.7696 0.6325 0.9418; O 0.9077 0.7652 0.9454; C 0.8095 0.2230 0.6758; C 0.7748 0.3666 0.6100; C 0.5422 0.2682 0.5029; C 0.6166 0.3232 0.3770; C 0.7943 0.3109 0.6789; C 0.5350 0.3125 0.4268; C 0.8587 0.0691 0.8488; C 0.9305 0.0507 0.7119; C 0.7474 0.0498 0.7371; C 0.7248 0.5961 0.6057; C 0.6320 0.5026 0.5287; C 0.8098 0.5224 0.4943; C 0.3385 0.2404 0.6433; C 0.5062 0.2724 0.6806; C 0.4813 0.1307 0.6297; C 0.6091 0.4386 0.1792; C 0.7230 0.3091 0.2172; C 0.7415 0.4469 0.2784; C 0.9821 0.3399 0.3707; C 0.0480 0.2744 0.5032; C 0.0520 0.1878 0.3846; C 0.8886 0.0021 0.4568; C 0.7484 0.0131 0.3631; C 0.7226 0.9656 0.5087; C 0.8414 0.0853 0.7591; C 0.7318 0.5170 0.5604; C 0.4481 0.2255 0.6256; C 0.6711 0.3905 0.2458; C 0.9956 0.2586 0.4273; C 0.7782 0.0226 0.4487; C 0.6454 0.8771 0.8681; C 0.6897 0.9332 0.9914; C 0.7710 0.6681 0.1568; C 0.6061 0.6943 0.1013; C 0.6358 0.9408 0.9206; C 0.6706 0.6603 0.1624; C 0.5219 0.8798 0.6783; C 0.5495 0.7525 0.7778; C 0.6928 0.8132 0.7027; C 0.6652 0.9359 0.1692; C 0.8278 0.9849 0.1162; C 0.6838 0.0908 0.1358; C 0.9503 0.6012 0.3118; C 0.9853 0.5947 0.1656; C 0.9481 0.7372 0.2230; C 0.3402 0.7079 0.1240; C 0.4384 0.8273 0.0741; C 0.4260 0.7038 0.9905; C 0.6360 0.5458 0.9429; C 0.8085 0.4839 0.9725; C 0.7637 0.5466 0.8329; C 0.0776 0.7591 0.9772; C 0.0150 0.6628 0.8824; C 0.0134 0.8200 0.8430; C 0.5915 0.8322 0.7399; C 0.7162 0.0010 0.1148; C 0.9285 0.6440 0.2284; C 0.4294 0.7325 0.0745; C 0.7445 0.5524 0.9225; C 0.0032 0.7515 0.9123; H 0.7965 0.3368 0.7364; H 0.4642 0.3417 0.4067; H 0.7960 0.0969 0.8827; H 0.9251 0.0970 0.8650; H 0.8677 0.0003 0.8662; H 0.9191 0.0615 0.6473; H 0.9444 0.9819 0.7281; H 0.9959 0.0809 0.7268; H 0.7341 0.0603 0.6727; H 0.6843 0.0792 0.7697; H 0.7530 0.9813 0.7552; H 0.6707 0.5913 0.6549; H 0.7030 0.6525 0.5647; H 0.7959 0.6039 0.6315; H 0.5789 0.4945 0.5784; H 0.6360 0.4467 0.4946; H 0.6047 0.5587 0.4894; H 0.8136 0.4672 0.4594; H 0.8821 0.5268 0.5198; H 0.7916 0.5800 0.4540; H 0.3144 0.3087 0.6383; H 0.3220 0.2144 0.7045; H 0.2967 0.2095 0.6011; H 0.4863 0.3414 0.6709; H 0.5854 0.2600 0.6710; H 0.4881 0.2524 0.7432; H 0.5600 0.1195 0.6168; H 0.4407 0.0999 0.5867; H 0.4660 0.1013 0.6900; H 0.5655 0.4938 0.2011; H 0.5591 0.3971 0.1560; H 0.6568 0.4616 0.1300; H 0.6693 0.2645 0.2065; H 0.7765 0.2778 0.2603; H 0.7608 0.3250 0.1600; H 0.7010 0.5033 0.3007; H 0.7912 0.4692 0.2302; H 0.7851 0.4125 0.3269; H 0.9413 0.3286 0.3177; H 0.9409 0.3909 0.4011; H 0.0532 0.3615 0.3504; H 0.0519 0.2170 0.5455; H 0.0071 0.3264 0.5324; H 0.1229 0.2914 0.4895; H 0.0642 0.1298 0.4253; H 0.1234 0.2068 0.3623; H 0.0097 0.1736 0.3335; H 0.9270 0.0453 0.4147; H 0.9106 0.0110 0.5177; H 0.9119 0.9363 0.4444; H 0.6690 0.0278 0.3565; H 0.7862 0.0572 0.3212; H 0.7686 0.9478 0.3474; H 0.7451 0.9731 0.5698; H 0.7372 0.8982 0.4980; H 0.6432 0.9838 0.5046; H 0.5882 0.9982 0.9052; H 0.6406 0.6313 0.2175; H 0.4500 0.8953 0.7062; H 0.5122 0.8399 0.6295; H 0.5507 0.9391 0.6533; H 0.4796 0.7695 0.8084; H 0.5999 0.7168 0.8211; H 0.5351 0.7116 0.7310; H 0.7433 0.7765 0.7453; H 0.7237 0.8724 0.6806; H 0.6856 0.7764 0.6511; H 0.6859 0.8710 0.1536; H 0.5852 0.9498 0.1652; H 0.6859 0.9402 0.2314; H 0.8531 0.9192 0.1063; H 0.8534 0.9990 0.1747; H 0.8606 0.0276 0.0698; H 0.7197 0.1374 0.0954; H 0.7042 0.0981 0.1975; H 0.6040 0.1042 0.1304; H 0.9069 0.6348 0.3570; H 0.9326 0.5349 0.3165; H 0.0284 0.6023 0.3245; H 0.9663 0.5287 0.1702; H 0.9708 0.6237 0.1048; H 0.0641 0.5934 0.1769; H 0.9013 0.7707 0.2667; H 0.9342 0.7688 0.1629; H 0.0249 0.7419 0.2376; H 0.3430 0.7278 0.1848; H 0.3369 0.6387 0.1285; H 0.2728 0.7388 0.0960; H 0.4460 0.8440 0.1357; H 0.3718 0.8629 0.0491; H 0.5010 0.8473 0.0376; H 0.4875 0.7247 0.9533; H 0.3570 0.7309 0.9624; H 0.4282 0.6343 0.9932; H 0.5913 0.5982 0.9101; H 0.6122 0.4856 0.9263; H 0.6218 0.5498 0.0073; H 0.8865 0.4899 0.9586; H 0.7919 0.4197 0.9609; H 0.7959 0.4913 0.0366; H 0.8411 0.5538 0.8179; H 0.7186 0.5976 0.7984; H 0.7456 0.4854 0.8141; H 0.0655 0.8222 0.9999; H 0.1531 0.7507 0.9533; H 0.0696 0.7108 0.0276; H 0.0036 0.6145 0.9322; H 0.0883 0.6485 0.8561; H 0.9601 0.6584 0.8367; H 0.0855 0.8120 0.8129; H 0.0043 0.8833 0.8655; H 0.9561 0.8168 0.7990"}, "gas": {"Hf(C11H19O4)2(OtBu)2": {"search": "The learned potential OrbMol-v2 relaxed 40 shaken starts, with any groups turned, and no other isomer tried. DFT relaxed the shape that it has in the crystal's start, and the potential's lowest. The second ended lower, by 0.3 kJ/mol.", "ligand_atoms_at_bonding_distance": "Hf has 6 O", "dipole_D": 0.56, "structure_Å": "Hf -0.306 0.243 -0.581; O -2.555 1.827 2.779; O -1.003 -2.537 2.763; O 3.421 0.580 1.762; O 3.087 -2.039 -2.036; O -1.454 1.221 0.886; O -0.591 -1.376 0.852; O 1.362 0.594 0.789; O 1.156 -0.999 -1.440; O -1.757 -0.459 -1.641; O 0.125 1.857 -1.541; C -1.888 0.903 2.054; C -1.080 -1.405 2.027; C 2.569 0.188 0.787; C 2.404 -1.215 -1.214; C -1.732 -0.339 2.674; C 3.149 -0.673 -0.164; C -3.660 3.173 1.023; C -1.456 3.921 2.053; C -3.546 3.838 3.442; C -0.446 -4.704 3.446; C 1.198 -3.409 2.058; C -0.948 -4.294 1.020; C 4.272 1.548 3.713; C 1.929 0.643 3.725; C 2.483 2.767 2.443; C 3.591 -3.562 -3.738; C 1.856 -1.801 -4.174; C 1.369 -3.724 -2.580; C -3.839 -1.348 -0.867; C -3.628 -0.186 -3.097; C -2.546 -2.434 -2.739; C 1.174 2.566 -3.559; C 1.684 3.665 -1.348; C -0.585 3.965 -2.412; C -2.788 3.204 2.278; C -0.278 -3.736 2.277; C 2.979 1.401 2.914; C 2.426 -2.775 -3.142; C -2.937 -1.105 -2.084; C 0.597 3.010 -2.210; H -2.126 -0.485 3.677; H 4.195 -0.951 -0.060; H -4.562 2.569 1.203; H -3.120 2.763 0.161; H -3.980 4.199 0.782; H -0.823 3.837 2.950; H -1.649 4.990 1.869; H -0.914 3.509 1.193; H -2.936 3.817 4.356; H -4.482 3.293 3.634; H -3.789 4.884 3.204; H -0.005 -4.282 4.361; H 0.056 -5.656 3.219; H -1.511 -4.903 3.632; H 1.621 -2.936 2.959; H 1.349 -2.739 1.203; H 1.752 -4.343 1.873; H -0.797 -3.635 0.157; H -2.028 -4.423 1.190; H -0.518 -5.282 0.791; H 4.655 0.562 4.013; H 4.087 2.144 4.618; H 5.042 2.053 3.111; H 2.300 -0.362 3.981; H 0.981 0.546 3.182; H 1.738 1.185 4.665; H 1.533 2.687 1.902; H 3.230 3.238 1.784; H 2.340 3.419 3.319; H 4.034 -4.226 -2.981; H 4.372 -2.878 -4.102; H 3.237 -4.173 -4.580; H 2.623 -1.068 -4.468; H 0.980 -1.265 -3.791; H 1.561 -2.364 -5.073; H 1.807 -4.355 -1.790; H 1.008 -4.383 -3.385; H 0.513 -3.176 -2.168; H -3.322 -1.983 -0.132; H -4.083 -0.389 -0.382; H -4.779 -1.842 -1.161; H -2.956 0.009 -3.948; H -3.874 0.777 -2.624; H -4.557 -0.638 -3.478; H -2.041 -3.083 -2.007; H -1.856 -2.253 -3.578; H -3.432 -2.964 -3.122; H 2.002 1.857 -3.398; H 0.396 2.062 -4.153; H 1.555 3.426 -4.133; H 1.267 3.963 -0.374; H 2.504 2.952 -1.170; H 2.096 4.560 -1.841; H -1.373 3.469 -2.999; H -0.272 4.879 -2.941; H -1.008 4.253 -1.437"}}}, "run_times": ["r²SCAN single point on a molecule, to choose its spin, in VASP (97 atoms): 105 s on 32 vCPUs (AMD EPYC).", "rev-vdW-DF2 relaxation of a crystal and its cell in VASP (388 atoms): 8,380 s on 32 vCPUs (AMD EPYC).", "single points on a crystal, up to r²SCAN+rVV10, in VASP (388 atoms): 2,434 s on 32 vCPUs (AMD EPYC).", "single points on a crystal, up to PBE0, in VASP (388 atoms): 11,700 s on 32 vCPUs (AMD EPYC).", "rev-vdW-DF2 single point on a molecule in its crystal's shape, in VASP, 2 runs (97 atoms): 174 to 380 s each on 32 vCPUs (AMD EPYC).", "a search of a molecule's shapes, with the learned potential OrbMol-v2 (97 atoms): 809 s on 8 vCPUs (AMD EPYC).", "rev-vdW-DF2 relaxation of a molecule in VASP, 2 runs (97 atoms): 2,217 to 2,382 s each on 32 vCPUs (AMD EPYC).", "single points on a molecule, up to r²SCAN+rVV10, in VASP (97 atoms): 538 s on 32 vCPUs (AMD EPYC).", "single points on a molecule, up to PBE0, in VASP (97 atoms): 1,867 s on 32 vCPUs (AMD EPYC)."]}